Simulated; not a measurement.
{"series": "The ions of ReFₙ, in the gas", "what_changes": "the number of F ligands, n", "about": "These values are gathered from the members' own records, and the series may have further members that aren't given here. A pair of members is compared in the methods that have both. The methods disagree on it if two put it in opposite orders, each by more than any stated margin, and it's otherwise too close to tell if one is within that margin. Signs are counted likewise. A percentage is null where the mean size is within the margin. Agreement between methods doesn't show that they're right.", "quantities": [{"quantity": "the vertical ionisation energy, in eV", "methods_and_checks": ["Single points in PySCF, in a triple-zeta basis with diffuse functions (quadruple zeta for CCSD(T)), on ωB97X-D3(BJ) structures, with a shared spin–orbit shift and, unless the value is vertical, zero-point energy. A member may never have been made. The check that follows covers only the members that are marked as within it. On 24 measured vertical ionisation energies of transition metals' compounds (d⁰ and d¹⁰ halides and oxides, metallocenes and two carbonyls), ωB97M-V is off by a mean of 0.22 eV (2.3%), which passes the limit of 5% that was set beforehand, as do its trends."], "members": [{"member": "ReF", "note": "The methods disagree on the spin of ReF: the septet is lower in r²SCAN-D4, by up to 0.07 eV. The relaxed ReF is taken as the quintet in every method. The spin–orbit shift, which is only rough for a transition metal's ions, is 0.29 eV for this value.", "ωB97M-V": 8.45, "PBE0-D3(BJ)": 8.09, "r²SCAN-D4": 7.99, "B2GP-PLYP-D3(BJ)": 8.3, "CCSD(T)": 8.25}, {"member": "ReF2", "ωB97M-V": 9.89, "PBE0-D3(BJ)": 9.93, "r²SCAN-D4": 9.73, "B2GP-PLYP-D3(BJ)": 9.87, "CCSD(T)": 9.91}, {"member": "ReF3", "ωB97M-V": 9.12, "PBE0-D3(BJ)": 8.93, "r²SCAN-D4": 8.86, "B2GP-PLYP-D3(BJ)": 9.02, "CCSD(T)": 9.02}, {"member": "ReF4", "note": "CCSD(T) is unsure, since its triples move it by 0.66 eV for this value.", "ωB97M-V": 11.06, "PBE0-D3(BJ)": 10.94, "r²SCAN-D4": 10.49, "B2GP-PLYP-D3(BJ)": 10.82, "CCSD(T)": 10.95}, {"member": "ReF5", "note": "CCSD(T) is unsure, since its triples move it by 0.72 eV for this value.", "ωB97M-V": 10.86, "PBE0-D3(BJ)": 10.66, "r²SCAN-D4": 10.17, "B2GP-PLYP-D3(BJ)": 10.52, "CCSD(T)": 10.7}, {"member": "ReF6", "note": "CCSD(T) is unsure, since its triples move it by 0.93 eV for this value.", "ωB97M-V": 11.55, "PBE0-D3(BJ)": 11.28, "r²SCAN-D4": 10.7, "B2GP-PLYP-D3(BJ)": 10.95, "CCSD(T)": 11.22}], "agreement": {"margin": 0.05, "all methods": {"on_each_member's_sign": {"agree": 6, "disagree": 0}, "on_each_pair's_order": {"agree": 15, "disagree": 0}}, "PBE0-D3(BJ) against ωB97M-V": {"on_each_member's_sign": {"agree": 6, "disagree": 0}, "on_each_pair's_order": {"agree": 15, "disagree": 0}, "mean_difference": -0.183, "mean_absolute_difference_as_percent_of_the_mean_size": 1.9, "mean_absolute_difference_in_changes_between_members_as_percent_of_their_mean_size": 11.0}, "r²SCAN-D4 against ωB97M-V": {"on_each_member's_sign": {"agree": 6, "disagree": 0}, "on_each_pair's_order": {"agree": 15, "disagree": 0}, "mean_difference": -0.498, "mean_absolute_difference_as_percent_of_the_mean_size": 4.9, "mean_absolute_difference_in_changes_between_members_as_percent_of_their_mean_size": 21.8}, "B2GP-PLYP-D3(BJ) against ωB97M-V": {"on_each_member's_sign": {"agree": 6, "disagree": 0}, "on_each_pair's_order": {"agree": 15, "disagree": 0}, "mean_difference": -0.242, "mean_absolute_difference_as_percent_of_the_mean_size": 2.4, "mean_absolute_difference_in_changes_between_members_as_percent_of_their_mean_size": 16.6}, "CCSD(T) against ωB97M-V": {"on_each_member's_sign": {"agree": 6, "disagree": 0}, "on_each_pair's_order": {"agree": 15, "disagree": 0}, "mean_difference": -0.147, "mean_absolute_difference_as_percent_of_the_mean_size": 1.5, "mean_absolute_difference_in_changes_between_members_as_percent_of_their_mean_size": 9.4}}}, {"quantity": "the adiabatic ionisation energy, in eV", "methods_and_checks": ["Single points in PySCF, in a triple-zeta basis with diffuse functions (quadruple zeta for CCSD(T)), on ωB97X-D3(BJ) structures, with a shared spin–orbit shift and, unless the value is vertical, zero-point energy. A member may never have been made. Each ion has the lowest form that any start reached. Other isomers weren't searched for, and may lie lower. The check that follows covers only the members that are marked as within it. On 23 measured adiabatic ionisation energies of transition metals' compounds (small oxides, carbonyls, Cp compounds and three monofluorides), ωB97M-V is off by a mean of 0.22 eV (2.9%), which passes the limit of 5% that was set beforehand, as do its trends."], "members": [{"member": "ReF", "note": "The methods disagree on the spin of ReF: the septet is lower in r²SCAN-D4, by up to 0.07 eV. The relaxed ReF is taken as the quintet in every method. The spin–orbit shift, which is only rough for a transition metal's ions, is 0.28 eV for this value.", "ωB97M-V": 8.43, "PBE0-D3(BJ)": 8.06, "r²SCAN-D4": 7.96, "B2GP-PLYP-D3(BJ)": 8.28, "CCSD(T)": 8.24}, {"member": "ReF2", "ωB97M-V": 9.08, "PBE0-D3(BJ)": 9.12, "r²SCAN-D4": 8.97, "B2GP-PLYP-D3(BJ)": 9.13, "CCSD(T)": 9.26}, {"member": "ReF3", "ωB97M-V": 9.02, "PBE0-D3(BJ)": 8.81, "r²SCAN-D4": 8.77, "B2GP-PLYP-D3(BJ)": 8.94, "CCSD(T)": 8.96}, {"member": "ReF4", "ωB97M-V": 9.81, "PBE0-D3(BJ)": 9.74, "r²SCAN-D4": 9.56, "B2GP-PLYP-D3(BJ)": 9.74, "CCSD(T)": 9.91}, {"member": "ReF5", "ωB97M-V": 10.43, "PBE0-D3(BJ)": 10.23, "r²SCAN-D4": 9.87, "B2GP-PLYP-D3(BJ)": 10.22, "CCSD(T)": 10.4}, {"member": "ReF6", "note": "CCSD(T) is unsure, since its triples move it by 0.62 eV for this value.", "ωB97M-V": 11.23, "PBE0-D3(BJ)": 10.98, "r²SCAN-D4": 10.57, "B2GP-PLYP-D3(BJ)": 10.85, "CCSD(T)": 11.07}], "agreement": {"margin": 0.05, "all methods": {"on_each_member's_sign": {"agree": 6, "disagree": 0}, "on_each_pair's_order": {"agree": 15, "disagree": 0}}, "PBE0-D3(BJ) against ωB97M-V": {"on_each_member's_sign": {"agree": 6, "disagree": 0}, "on_each_pair's_order": {"agree": 15, "disagree": 0}, "mean_difference": -0.177, "mean_absolute_difference_as_percent_of_the_mean_size": 2.0, "mean_absolute_difference_in_changes_between_members_as_percent_of_their_mean_size": 13.7}, "r²SCAN-D4 against ωB97M-V": {"on_each_member's_sign": {"agree": 6, "disagree": 0}, "on_each_pair's_order": {"agree": 15, "disagree": 0}, "mean_difference": -0.383, "mean_absolute_difference_as_percent_of_the_mean_size": 4.0, "mean_absolute_difference_in_changes_between_members_as_percent_of_their_mean_size": 20.6}, "B2GP-PLYP-D3(BJ) against ωB97M-V": {"on_each_member's_sign": {"agree": 6, "disagree": 0}, "on_each_pair's_order": {"agree": 15, "disagree": 0}, "mean_difference": -0.14, "mean_absolute_difference_as_percent_of_the_mean_size": 1.6, "mean_absolute_difference_in_changes_between_members_as_percent_of_their_mean_size": 13.9}, "CCSD(T) against ωB97M-V": {"on_each_member's_sign": {"agree": 6, "disagree": 0}, "on_each_pair's_order": {"agree": 15, "disagree": 0}, "mean_difference": -0.0267, "mean_absolute_difference_as_percent_of_the_mean_size": 1.2, "mean_absolute_difference_in_changes_between_members_as_percent_of_their_mean_size": 14.0}}}, {"quantity": "the adiabatic electron affinity, in eV", "methods_and_checks": ["Single points in PySCF, in a triple-zeta basis with diffuse functions (quadruple zeta for CCSD(T)), on ωB97X-D3(BJ) structures, with a shared spin–orbit shift and, unless the value is vertical, zero-point energy. A member may never have been made. Each ion has the lowest form that any start reached. Other isomers weren't searched for, and may lie lower. The check that follows covers only the members that are marked as within it. On 36 measured adiabatic electron affinities of transition metals' compounds (mostly oxides and carbonyls, with only two halides), ωB97M-V is off by a mean of 0.20 eV (9.8%), which passes the limit of 12% that was set beforehand, as do its trends."], "members": [{"member": "ReF", "note": "The methods disagree on the spin of ReF: the septet is lower in r²SCAN-D4, by up to 0.07 eV. The relaxed ReF is taken as the quintet in every method. The spin–orbit shift, which is only rough for a transition metal's ions, is 0.31 eV for this value.", "ωB97M-V": 1.16, "PBE0-D3(BJ)": 1.19, "r²SCAN-D4": 1.23, "B2GP-PLYP-D3(BJ)": 1.16, "CCSD(T)": 1.32}, {"member": "ReF2", "ωB97M-V": 2.09, "PBE0-D3(BJ)": 1.71, "r²SCAN-D4": 1.63, "B2GP-PLYP-D3(BJ)": 1.96, "CCSD(T)": 1.92}, {"member": "ReF3", "ωB97M-V": 1.89, "PBE0-D3(BJ)": 1.83, "r²SCAN-D4": 1.75, "B2GP-PLYP-D3(BJ)": 1.88, "CCSD(T)": 1.97}, {"member": "ReF4", "note": "The methods disagree on the spin of ReF4⁻: the quintet is lower in PBE0-D3(BJ) and B2GP-PLYP-D3(BJ), by up to 0.10 eV. The relaxed ReF4⁻ is taken as the triplet in every method.", "ωB97M-V": 3.14, "PBE0-D3(BJ)": 2.89, "r²SCAN-D4": 2.85, "B2GP-PLYP-D3(BJ)": 3.08, "CCSD(T)": 3.13}, {"member": "ReF5", "ωB97M-V": 3.36, "PBE0-D3(BJ)": 3.2, "r²SCAN-D4": 3.01, "B2GP-PLYP-D3(BJ)": 3.28, "CCSD(T)": 3.43}, {"member": "ReF6", "ωB97M-V": 4.49, "PBE0-D3(BJ)": 4.21, "r²SCAN-D4": 3.84, "B2GP-PLYP-D3(BJ)": 4.29, "CCSD(T)": 4.51}], "agreement": {"margin": 0.05, "all methods": {"on_each_member's_sign": {"agree": 6, "disagree": 0}, "on_each_pair's_order": {"agree": 14, "disagree": 1}}, "PBE0-D3(BJ) against ωB97M-V": {"on_each_member's_sign": {"agree": 6, "disagree": 0}, "on_each_pair's_order": {"agree": 14, "disagree": 1}, "mean_difference": -0.183, "mean_absolute_difference_as_percent_of_the_mean_size": 7.2, "mean_absolute_difference_in_changes_between_members_as_percent_of_their_mean_size": 12.7}, "r²SCAN-D4 against ωB97M-V": {"on_each_member's_sign": {"agree": 6, "disagree": 0}, "on_each_pair's_order": {"agree": 14, "disagree": 1}, "mean_difference": -0.303, "mean_absolute_difference_as_percent_of_the_mean_size": 12.2, "mean_absolute_difference_in_changes_between_members_as_percent_of_their_mean_size": 20.9}, "B2GP-PLYP-D3(BJ) against ωB97M-V": {"on_each_member's_sign": {"agree": 6, "disagree": 0}, "on_each_pair's_order": {"agree": 15, "disagree": 0}, "mean_difference": -0.08, "mean_absolute_difference_as_percent_of_the_mean_size": 3.0, "mean_absolute_difference_in_changes_between_members_as_percent_of_their_mean_size": 6.2}, "CCSD(T) against ωB97M-V": {"on_each_member's_sign": {"agree": 6, "disagree": 0}, "on_each_pair's_order": {"agree": 14, "disagree": 0, "too_close_to_tell": 1}, "mean_difference": 0.025, "mean_absolute_difference_as_percent_of_the_mean_size": 3.2, "mean_absolute_difference_in_changes_between_members_as_percent_of_their_mean_size": 8.9}}}, {"quantity": "the peak of the total cross section for ionisation by electrons, in Å²", "methods_and_checks": ["The binary-encounter-Bethe (BEB) model, on PySCF's Hartree–Fock orbitals with its threshold moved to DFT's ionisation energy, or on G₀W₀'s levels from ωB97X-D3(BJ). Both have core potentials beyond Ne. On 1 measured peak cross section of a transition metal's compound, BEB on Hartree–Fock's levels is off by 0.30 Å² (2.0%), but that is too few to judge."], "members": [{"member": "ReF", "note": "The methods disagree on the spin of ReF: the septet is lower in r²SCAN-D4, by up to 0.07 eV. The relaxed ReF is taken as the quintet in every method.", "BEB on Hartree–Fock's levels": 5.98, "BEB on G₀W₀'s levels": 7.6}, {"member": "ReF2", "BEB on Hartree–Fock's levels": 6.8, "BEB on G₀W₀'s levels": 7.98}, {"member": "ReF3", "BEB on Hartree–Fock's levels": 7.12, "BEB on G₀W₀'s levels": 8.87}, {"member": "ReF4", "BEB on Hartree–Fock's levels": 7.64, "BEB on G₀W₀'s levels": 9.36}, {"member": "ReF5", "BEB on Hartree–Fock's levels": 8.31, "BEB on G₀W₀'s levels": 10.3}, {"member": "ReF6", "BEB on Hartree–Fock's levels": 8.66, "BEB on G₀W₀'s levels": 11.1}], "agreement": {"BEB on G₀W₀'s levels against BEB on Hartree–Fock's levels": {"on_each_member's_sign": {"agree": 6, "disagree": 0}, "on_each_pair's_order": {"agree": 15, "disagree": 0}, "mean_difference": 1.78, "mean_absolute_difference_as_percent_of_the_mean_size": 24.0, "mean_absolute_difference_in_changes_between_members_as_percent_of_their_mean_size": 40.3}}}, {"quantity": "the mean static electronic polarisability, in Å³", "methods_and_checks": ["ωB97M-V without its VV10 term, in PySCF, with all electrons in x2c-TZVPPall and diffuse functions. The polarisability is the electronic part alone, from the dipole in small static fields. The check that follows covers only the members that are marked as within it. On 16 measured polarisabilities (of hydrides, halides, three metallocenes and OsO4), ωB97M-V is off by a mean of 0.31 Å³ (3.6%), which passes the limit of 6% that was set beforehand, as do its trends."], "members": [{"member": "ReF", "note": "The methods disagree on the spin of ReF: the septet is lower in r²SCAN-D4, by up to 0.07 eV. The relaxed ReF is taken as the quintet in every method.", "ωB97M-V": 8.5}, {"member": "ReF2", "ωB97M-V": 5.77}, {"member": "ReF3", "ωB97M-V": 6.1}, {"member": "ReF4", "ωB97M-V": 5.96}, {"member": "ReF5", "ωB97M-V": 6.32}, {"member": "ReF6", "ωB97M-V": 7.18}]}]}